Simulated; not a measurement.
{"formula": "Ti5P3", "space_group": "P6_3/mcm", "property": "electric field gradients and quadrupole couplings", "method": {"name": "r²SCAN", "program": "dft", "known_error": "In our tests on 74 crystals, none a known magnet or with a U, 83 quadrupole couplings lay typically 10% from the measured ones, but small ones can be far off, and in four salts with nearly degenerate d orbitals Fe's Mössbauer splittings were mostly 1.6 to 3 times too large."}, "notes": ["The gradients are for atoms at rest. Vzz is the tensor's principal value of largest size. A coupling is the size of eQVzz/h, for the isotope's tabulated quadrupole moment Q (Stone, IAEA, INDC(NDS)-0833, 2021). A site's number counts its element's sites in the structure's order.", "The gradients are those of the magnetic state, whose order, uneven filling of the orbitals or slight distortion can give a site a gradient or an asymmetry that the structure's symmetry forbids. Where it makes a site's atoms differ, the largest is given. An NQR line leaves out the hyperfine field of that order, which would split it."], "caution": "Some of these results are doubtful; see the notes after them.", "values": {"sites": {"Ti1": {"Vzz_1e21_V_per_m2": -1.03, "asymmetry": 0.0, "Vzz_axis": "along c (towards a neighbouring Ti)", "isotope": "49Ti", "quadrupole_coupling_size_MHz": 6.17, "highest_NQR_line_MHz": 1.32}, "Ti2": {"Vzz_1e21_V_per_m2": -3.32, "asymmetry": 0.37, "Vzz_axis": "at right angles to c (towards a neighbouring P)", "isotope": "49Ti", "quadrupole_coupling_size_MHz": 19.8, "highest_NQR_line_MHz": 4.18}, "P": {"Vzz_1e21_V_per_m2": 2.86, "asymmetry": 0.56}}}, "structure": {"cell": {"a": 7.27, "c": 5.05}, "sites": [["Ti", "4d", "1/3", "2/3", 0], ["Ti", "6g", 0.2583, 0, 0.25], ["P", "6g", 0.6164, 0, 0.25]], "relaxed_in": "r²SCAN", "starting_structure": "a calculated one from the Materials Cloud three-dimensional crystals database, as copied in the data set Massive Atomic Diversity"}, "ground_state": {"method": "r²SCAN", "program": "dft", "energy_above_hull_meV_per_atom": 33, "magnetic_order": "ferromagnetic", "kind_of_order_is_decided_in_this_method": false}, "notes_on_the_results": {"notes": ["At P, a coarser mesh of k-points may change the gradient by up to a quarter, or by 0.04 × 10²¹ V/m² where it is small.", "The remaining notes are on the crystal's structure and ground state.", "Another structure of this formula, one from the Materials Project in space group Pnma, lies 11 meV per atom below the crystal.", "The magnetic order is undecided, since the lowest states are too close to rank with confidence. DFT often gives a metal weak moments that the real one lacks, so this one's may not be real."]}, "run_times": {"this_property": ["r²SCAN single point with electric field gradients, 2 runs (16 atoms, spin-polarised): 14 s (490 k-points) and 29 s (1,053 k-points) on 16 vCPUs (AMD EPYC)."]}}